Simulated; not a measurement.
{"series": "dissociative adsorption, as the site changes (reaction: H₂S(g) → SH* + H*; crystal: InP; face: (110); cover of the other sites: none)", "what_changes": "the site", "about": "These values are gathered from the members' own records, and the series may have further members that aren't given here. A pair of members is compared in the methods that have both. The methods disagree on it if two put it in opposite orders, each by more than any stated margin, and it's otherwise too close to tell if one is within that margin. Signs are counted likewise. A percentage is null where the mean size is within the margin. Agreement between methods doesn't show that they're right.", "quantities": [{"quantity": "the barrier from the lowest earlier minimum on the surface to the saddle, in eV", "methods_and_checks": ["Plane-wave PAW DFT on slabs in VASP 6.6.1, with no zero-point terms. A learned potential proposed the structures, r²SCAN+rVV10 converged them, and any other method is a single point on those. This sort of step missed our check against measurements. Against 3 measured activation energies of hydrides' and HCl's sticking on Si(001) and Ge(001), with zero-point terms added and the lowest of our mechanisms for each, r²SCAN+rVV10 was off by 0.33 eV on average (98% of their mean size), and too low in each. On the same structures the error was 0.26 eV (77%) in HSE06-D3(BJ), 0.21 eV (62%) in rev-vdW-DF2, 0.19 eV (57%) in RPBE. An apparent activation energy of sticking is only a rough measure of the saddle's energy from the gas. These checks, and any counts of repeated searches, are from calculations in our DFT code, another code. On our DFT code's structures for 81 cases, VASP's barriers and energies differed from that code's by a mean 0.016 eV in r²SCAN+rVV10 (1.4% of their mean size), by 0.009 eV or less in HSE06-D3(BJ) and RPBE (under 1%), and by 0.031 eV in rev-vdW-DF2 (3%). In the 38 quickest of 64 cases that were repeated whole, r²SCAN+rVV10's values differed by a median 0.013 eV (1%). But three of those searches ended with another path or site, and had values up to fourfold, or 1.5 eV, apart. RPBE has no dispersion term, so can put a state that dispersion binds, as it does a large adsorbed molecule, far too high. The methods' agreement is therefore also counted without it."], "members": [{"member": "at two bonded surface atoms (bare In and bare P)", "r²SCAN+rVV10": 0.86, "HSE06-D3(BJ)": 0.93, "rev-vdW-DF2": 0.84, "RPBE": 0.78}, {"member": "at two top atoms that face each other across a trough (bare In and bare P)", "r²SCAN+rVV10": 0.2, "HSE06-D3(BJ)": 0.25, "rev-vdW-DF2": 0.19, "RPBE": 0.2}], "agreement": {"margin": 0.03, "all methods but RPBE": {"on_each_member's_sign": {"agree": 2, "disagree": 0}, "on_each_pair's_order": {"agree": 1, "disagree": 0}}, "all methods": {"on_each_member's_sign": {"agree": 2, "disagree": 0}, "on_each_pair's_order": {"agree": 1, "disagree": 0}}, "HSE06-D3(BJ) against r²SCAN+rVV10": {"on_each_member's_sign": {"agree": 2, "disagree": 0}, "on_each_pair's_order": {"agree": 1, "disagree": 0}, "mean_difference": 0.06, "mean_absolute_difference_as_percent_of_the_mean_size": 11.3, "mean_absolute_difference_in_changes_between_members_as_percent_of_their_mean_size": 3.0}, "rev-vdW-DF2 against r²SCAN+rVV10": {"on_each_member's_sign": {"agree": 2, "disagree": 0}, "on_each_pair's_order": {"agree": 1, "disagree": 0}, "mean_difference": -0.015, "mean_absolute_difference_as_percent_of_the_mean_size": 2.8, "mean_absolute_difference_in_changes_between_members_as_percent_of_their_mean_size": 1.5}, "RPBE against r²SCAN+rVV10": {"on_each_member's_sign": {"agree": 2, "disagree": 0}, "on_each_pair's_order": {"agree": 1, "disagree": 0}, "mean_difference": -0.04, "mean_absolute_difference_as_percent_of_the_mean_size": 7.5, "mean_absolute_difference_in_changes_between_members_as_percent_of_their_mean_size": 12.1}}}, {"quantity": "the largest rise on the whole way from the reactants to the products, any desorption included, in eV", "methods_and_checks": ["Plane-wave PAW DFT on slabs in VASP 6.6.1, with no zero-point terms. A learned potential proposed the structures, r²SCAN+rVV10 converged them, and any other method is a single point on those. This sort of step missed our check against measurements. Against 3 measured activation energies of hydrides' and HCl's sticking on Si(001) and Ge(001), with zero-point terms added and the lowest of our mechanisms for each, r²SCAN+rVV10 was off by 0.33 eV on average (98% of their mean size), and too low in each. On the same structures the error was 0.26 eV (77%) in HSE06-D3(BJ), 0.21 eV (62%) in rev-vdW-DF2, 0.19 eV (57%) in RPBE. An apparent activation energy of sticking is only a rough measure of the saddle's energy from the gas. These checks, and any counts of repeated searches, are from calculations in our DFT code, another code. On our DFT code's structures for 81 cases, VASP's barriers and energies differed from that code's by a mean 0.016 eV in r²SCAN+rVV10 (1.4% of their mean size), by 0.009 eV or less in HSE06-D3(BJ) and RPBE (under 1%), and by 0.031 eV in rev-vdW-DF2 (3%). In the 38 quickest of 64 cases that were repeated whole, r²SCAN+rVV10's values differed by a median 0.013 eV (1%). But three of those searches ended with another path or site, and had values up to fourfold, or 1.5 eV, apart. RPBE has no dispersion term, so can put a state that dispersion binds, as it does a large adsorbed molecule, far too high. The methods' agreement is therefore also counted without it."], "members": [{"member": "at two bonded surface atoms (bare In and bare P)", "r²SCAN+rVV10": 0.86, "HSE06-D3(BJ)": 0.93, "rev-vdW-DF2": 0.84, "RPBE": 0.78}, {"member": "at two top atoms that face each other across a trough (bare In and bare P)", "r²SCAN+rVV10": 0.2, "HSE06-D3(BJ)": 0.25, "rev-vdW-DF2": 0.19, "RPBE": 0.2}], "agreement": {"margin": 0.03, "all methods but RPBE": {"on_each_member's_sign": {"agree": 2, "disagree": 0}, "on_each_pair's_order": {"agree": 1, "disagree": 0}}, "all methods": {"on_each_member's_sign": {"agree": 2, "disagree": 0}, "on_each_pair's_order": {"agree": 1, "disagree": 0}}, "HSE06-D3(BJ) against r²SCAN+rVV10": {"on_each_member's_sign": {"agree": 2, "disagree": 0}, "on_each_pair's_order": {"agree": 1, "disagree": 0}, "mean_difference": 0.06, "mean_absolute_difference_as_percent_of_the_mean_size": 11.3, "mean_absolute_difference_in_changes_between_members_as_percent_of_their_mean_size": 3.0}, "rev-vdW-DF2 against r²SCAN+rVV10": {"on_each_member's_sign": {"agree": 2, "disagree": 0}, "on_each_pair's_order": {"agree": 1, "disagree": 0}, "mean_difference": -0.015, "mean_absolute_difference_as_percent_of_the_mean_size": 2.8, "mean_absolute_difference_in_changes_between_members_as_percent_of_their_mean_size": 1.5}, "RPBE against r²SCAN+rVV10": {"on_each_member's_sign": {"agree": 2, "disagree": 0}, "on_each_pair's_order": {"agree": 1, "disagree": 0}, "mean_difference": -0.04, "mean_absolute_difference_as_percent_of_the_mean_size": 7.5, "mean_absolute_difference_in_changes_between_members_as_percent_of_their_mean_size": 12.1}}}, {"quantity": "the saddle's energy from the gas, in eV", "methods_and_checks": ["Plane-wave PAW DFT on slabs in VASP 6.6.1, with no zero-point terms. A learned potential proposed the structures, r²SCAN+rVV10 converged them, and any other method is a single point on those. This sort of step missed our check against measurements. Against 3 measured activation energies of hydrides' and HCl's sticking on Si(001) and Ge(001), with zero-point terms added and the lowest of our mechanisms for each, r²SCAN+rVV10 was off by 0.33 eV on average (98% of their mean size), and too low in each. On the same structures the error was 0.26 eV (77%) in HSE06-D3(BJ), 0.21 eV (62%) in rev-vdW-DF2, 0.19 eV (57%) in RPBE. An apparent activation energy of sticking is only a rough measure of the saddle's energy from the gas. These checks, and any counts of repeated searches, are from calculations in our DFT code, another code. On our DFT code's structures for 81 cases, VASP's barriers and energies differed from that code's by a mean 0.016 eV in r²SCAN+rVV10 (1.4% of their mean size), by 0.009 eV or less in HSE06-D3(BJ) and RPBE (under 1%), and by 0.031 eV in rev-vdW-DF2 (3%). In the 38 quickest of 64 cases that were repeated whole, r²SCAN+rVV10's values differed by a median 0.013 eV (1%). But three of those searches ended with another path or site, and had values up to fourfold, or 1.5 eV, apart. RPBE has no dispersion term, so can put a state that dispersion binds, as it does a large adsorbed molecule, far too high. The methods' agreement is therefore also counted without it."], "members": [{"member": "at two bonded surface atoms (bare In and bare P)", "r²SCAN+rVV10": -0.03, "HSE06-D3(BJ)": -0.04, "rev-vdW-DF2": 0.02, "RPBE": 0.46}, {"member": "at two top atoms that face each other across a trough (bare In and bare P)", "r²SCAN+rVV10": -0.69, "HSE06-D3(BJ)": -0.72, "rev-vdW-DF2": -0.63, "RPBE": -0.12}], "agreement": {"margin": 0.03, "all methods but RPBE": {"on_each_member's_sign": {"agree": 1, "disagree": 0, "too_close_to_tell": 1}, "on_each_pair's_order": {"agree": 1, "disagree": 0}}, "all methods": {"on_each_member's_sign": {"agree": 1, "disagree": 1}, "on_each_pair's_order": {"agree": 1, "disagree": 0}}, "HSE06-D3(BJ) against r²SCAN+rVV10": {"on_each_member's_sign": {"agree": 1, "disagree": 0, "too_close_to_tell": 1}, "on_each_pair's_order": {"agree": 1, "disagree": 0}, "mean_difference": -0.02, "mean_absolute_difference_as_percent_of_the_mean_size": 5.6, "mean_absolute_difference_in_changes_between_members_as_percent_of_their_mean_size": 3.0}, "rev-vdW-DF2 against r²SCAN+rVV10": {"on_each_member's_sign": {"agree": 1, "disagree": 0, "too_close_to_tell": 1}, "on_each_pair's_order": {"agree": 1, "disagree": 0}, "mean_difference": 0.055, "mean_absolute_difference_as_percent_of_the_mean_size": 15.3, "mean_absolute_difference_in_changes_between_members_as_percent_of_their_mean_size": 1.5}, "RPBE against r²SCAN+rVV10": {"on_each_member's_sign": {"agree": 1, "disagree": 0, "too_close_to_tell": 1}, "on_each_pair's_order": {"agree": 1, "disagree": 0}, "mean_difference": 0.53, "mean_absolute_difference_as_percent_of_the_mean_size": 147.2, "mean_absolute_difference_in_changes_between_members_as_percent_of_their_mean_size": 12.1}}}, {"quantity": "the adsorption energy, in eV", "methods_and_checks": ["Plane-wave PAW DFT on slabs in VASP 6.6.1, with no zero-point terms. A learned potential proposed the structures, r²SCAN+rVV10 converged them, and any other method is a single point on those. This sort of step missed our check against measurements. Against 3 measured activation energies of hydrides' and HCl's sticking on Si(001) and Ge(001), with zero-point terms added and the lowest of our mechanisms for each, r²SCAN+rVV10 was off by 0.33 eV on average (98% of their mean size), and too low in each. On the same structures the error was 0.26 eV (77%) in HSE06-D3(BJ), 0.21 eV (62%) in rev-vdW-DF2, 0.19 eV (57%) in RPBE. An apparent activation energy of sticking is only a rough measure of the saddle's energy from the gas. These checks, and any counts of repeated searches, are from calculations in our DFT code, another code. On our DFT code's structures for 81 cases, VASP's barriers and energies differed from that code's by a mean 0.016 eV in r²SCAN+rVV10 (1.4% of their mean size), by 0.009 eV or less in HSE06-D3(BJ) and RPBE (under 1%), and by 0.031 eV in rev-vdW-DF2 (3%). In the 38 quickest of 64 cases that were repeated whole, r²SCAN+rVV10's values differed by a median 0.013 eV (1%). But three of those searches ended with another path or site, and had values up to fourfold, or 1.5 eV, apart. RPBE has no dispersion term, so can put a state that dispersion binds, as it does a large adsorbed molecule, far too high. The methods' agreement is therefore also counted without it."], "members": [{"member": "at two bonded surface atoms (bare In and bare P)", "r²SCAN+rVV10": -0.89, "HSE06-D3(BJ)": -0.97, "rev-vdW-DF2": -0.81, "RPBE": -0.32}, {"member": "at two top atoms that face each other across a trough (bare In and bare P)", "r²SCAN+rVV10": -0.89, "HSE06-D3(BJ)": -0.97, "rev-vdW-DF2": -0.81, "RPBE": -0.32}], "agreement": {"margin": 0.03, "all methods but RPBE": {"on_each_member's_sign": {"agree": 2, "disagree": 0}, "on_each_pair's_order": {"agree": 0, "disagree": 0, "too_close_to_tell": 1}}, "all methods": {"on_each_member's_sign": {"agree": 2, "disagree": 0}, "on_each_pair's_order": {"agree": 0, "disagree": 0, "too_close_to_tell": 1}}, "HSE06-D3(BJ) against r²SCAN+rVV10": {"on_each_member's_sign": {"agree": 2, "disagree": 0}, "on_each_pair's_order": {"agree": 0, "disagree": 0, "too_close_to_tell": 1}, "mean_difference": -0.08, "mean_absolute_difference_as_percent_of_the_mean_size": 9.0, "mean_absolute_difference_in_changes_between_members_as_percent_of_their_mean_size": null}, "rev-vdW-DF2 against r²SCAN+rVV10": {"on_each_member's_sign": {"agree": 2, "disagree": 0}, "on_each_pair's_order": {"agree": 0, "disagree": 0, "too_close_to_tell": 1}, "mean_difference": 0.08, "mean_absolute_difference_as_percent_of_the_mean_size": 9.0, "mean_absolute_difference_in_changes_between_members_as_percent_of_their_mean_size": null}, "RPBE against r²SCAN+rVV10": {"on_each_member's_sign": {"agree": 2, "disagree": 0}, "on_each_pair's_order": {"agree": 0, "disagree": 0, "too_close_to_tell": 1}, "mean_difference": 0.57, "mean_absolute_difference_as_percent_of_the_mean_size": 64.0, "mean_absolute_difference_in_changes_between_members_as_percent_of_their_mean_size": null}}}, {"quantity": "the reaction energy, in eV", "methods_and_checks": ["Plane-wave PAW DFT on slabs in VASP 6.6.1, with no zero-point terms. A learned potential proposed the structures, r²SCAN+rVV10 converged them, and any other method is a single point on those. This sort of step missed our check against measurements. Against 3 measured activation energies of hydrides' and HCl's sticking on Si(001) and Ge(001), with zero-point terms added and the lowest of our mechanisms for each, r²SCAN+rVV10 was off by 0.33 eV on average (98% of their mean size), and too low in each. On the same structures the error was 0.26 eV (77%) in HSE06-D3(BJ), 0.21 eV (62%) in rev-vdW-DF2, 0.19 eV (57%) in RPBE. An apparent activation energy of sticking is only a rough measure of the saddle's energy from the gas. These checks, and any counts of repeated searches, are from calculations in our DFT code, another code. On our DFT code's structures for 81 cases, VASP's barriers and energies differed from that code's by a mean 0.016 eV in r²SCAN+rVV10 (1.4% of their mean size), by 0.009 eV or less in HSE06-D3(BJ) and RPBE (under 1%), and by 0.031 eV in rev-vdW-DF2 (3%). In the 38 quickest of 64 cases that were repeated whole, r²SCAN+rVV10's values differed by a median 0.013 eV (1%). But three of those searches ended with another path or site, and had values up to fourfold, or 1.5 eV, apart. RPBE has no dispersion term, so can put a state that dispersion binds, as it does a large adsorbed molecule, far too high. The methods' agreement is therefore also counted without it."], "members": [{"member": "at two bonded surface atoms (bare In and bare P)", "r²SCAN+rVV10": -1.16, "HSE06-D3(BJ)": -1.25, "rev-vdW-DF2": -1.04, "RPBE": -0.6}, {"member": "at two top atoms that face each other across a trough (bare In and bare P)", "r²SCAN+rVV10": -0.94, "HSE06-D3(BJ)": -1.03, "rev-vdW-DF2": -0.85, "RPBE": -0.38}], "agreement": {"margin": 0.03, "all methods but RPBE": {"on_each_member's_sign": {"agree": 2, "disagree": 0}, "on_each_pair's_order": {"agree": 1, "disagree": 0}}, "all methods": {"on_each_member's_sign": {"agree": 2, "disagree": 0}, "on_each_pair's_order": {"agree": 1, "disagree": 0}}, "HSE06-D3(BJ) against r²SCAN+rVV10": {"on_each_member's_sign": {"agree": 2, "disagree": 0}, "on_each_pair's_order": {"agree": 1, "disagree": 0}, "mean_difference": -0.09, "mean_absolute_difference_as_percent_of_the_mean_size": 8.6, "mean_absolute_difference_in_changes_between_members_as_percent_of_their_mean_size": 0.0}, "rev-vdW-DF2 against r²SCAN+rVV10": {"on_each_member's_sign": {"agree": 2, "disagree": 0}, "on_each_pair's_order": {"agree": 1, "disagree": 0}, "mean_difference": 0.105, "mean_absolute_difference_as_percent_of_the_mean_size": 10.0, "mean_absolute_difference_in_changes_between_members_as_percent_of_their_mean_size": 13.6}, "RPBE against r²SCAN+rVV10": {"on_each_member's_sign": {"agree": 2, "disagree": 0}, "on_each_pair's_order": {"agree": 1, "disagree": 0}, "mean_difference": 0.56, "mean_absolute_difference_as_percent_of_the_mean_size": 53.3, "mean_absolute_difference_in_changes_between_members_as_percent_of_their_mean_size": 0.0}}}]}